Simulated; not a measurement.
{"formula": "Al2SbAs", "space_group": "P-4m2", "property": "a dopant's or impurity's charge states, levels and formation energy", "of": {"defect": "Ca on Al's site"}, "series": ["Guests on Al's site in Al2SbAs (P-4m2)", "Ca on Al's site in different crystals"], "results": {"r²SCAN+rVV10": {"method": {"name": "r²SCAN+rVV10 supercell at one k-point, searched from several starting structures in PBEsol, corrected for its size, and set against HSE06's band edges", "program": "VASP 6.6.1 for the supercells and the alignment of the band edges, and our DFT code for the host's permittivities, gap in HSE06 and competing phases, with our own scripts for the search, the relaxations and the size correction", "known_error": "As it's run here, 23 levels of single acceptors were 0.20 eV from measured ones on average, or 48% of their mean depth, and mostly too deep. It gave no value for 1 more, which may be the harder ones. The tests of the method as it's run here weren't blind: the calculation, and our rules for which values count, were refined after results on those cases had been seen, though nothing was fitted to them. With earlier builds and no larger supercell, a blind test missed our pass mark on 15 acceptors, whose depths were 0.20 eV from measured ones on average (75% of the mean depth), and mostly too large. Localised holes have come out as much as 0.8 eV too deep, which for Zn in Ga₂O₃ was 108% of the measured depth. Formation energies were checked only for 8 interstitial 3d metals in Si, and were 0.43 eV (16%) from measured ones on average, and mostly too low.", "formation_energies": "They are VASP's, all lowered by 0.01 eV, which is our DFT code's difference from it on single points at a charge of −1, each with its own elements. That is because VASP's PAW files here are lighter."}, "values": {"host_band_gap_in_HSE06_eV": 1.33, "stable_charges": [0, -1], "further_charges_may_be_stable": true, "transition_levels": [{"charges": "0/-1", "above_valence_band_eV": null, "below_conduction_band_eV": null}], "formation_energy_with_fermi_level_at_valence_band_top_eV": {"0": null, "-1": 2.56}, "formation_energy_with_fermi_level_in_mid_gap_eV": 1.89, "growth_for_these_energies": {"favours_the_defect": "most", "chemical_potentials_from_elements_at_0_K_eV": {"Ca": -2.25, "Al": -0.48}, "in_equilibrium_with": ["the phases into which the crystal would decompose, in its place", "elemental Sb", "solid AlSb from the Materials Project", "solid Ca₅Al₂Sb₆ from the Materials Project"]}, "unpaired_electrons": {"0": 1, "-1": 0}}, "bader_charges": {"method": "Bader's partition of r²SCAN+rVV10's density in our DFT code, on VASP's structures and spins, in units of e. They are usually much smaller than formal charges.", "by_the_cell's_charge": {"−1": {"guest": 1.39, "atom_that_it_replaces": 1.99, "nearest_neighbours": [{"element": "Sb", "count": 2, "mean_charge": -1.89, "in_the_perfect_crystal": -1.91}, {"element": "As", "count": 2, "mean_charge": -2.09, "in_the_perfect_crystal": -2.06}]}}}, "second_code": {"method": "Our DFT code repeated the stable states in r²SCAN+rVV10 as single points on VASP's structures and spins, with its own PAW files and its own energies of the elements. It then searched each for a lower electronic state, with the spin free and the atoms held. The structures, the band edges, any change in a larger supercell and any hydrogen-like estimate are taken from the first calculation, so those aren't checked. For a localised carrier only the closed shell at its structure was repeated, since its energy is taken from that.", "formation_energy_from_the_elements_in_mid_gap": {"VASP_eV": 0.14, "dft_eV": 0.12, "difference_as_percent": -8.8}, "search_by_charge": {"−1": "It found no state more than 0.05 eV lower."}}}, "HSE06": {"method": {"name": "HSE06 supercell at one k-point, with the atoms relaxed from where r²SCAN+rVV10 left them after a search in PBEsol, and corrected for its size", "program": "Our DFT code, after the semilocal runs in VASP 6.6.1, with our own scripts for the search, the relaxations and the size correction", "known_error": "As it's run here, 22 levels of single acceptors were 0.12 eV from measured ones on average, or 29% of their mean depth. It gave no value for 2 more, which may be the harder ones. The tests of the method as it's run here weren't blind: the calculation, and our rules for which values count, were refined after results on those cases had been seen, though nothing was fitted to them. It usually binds a localised hole less deeply than the study in r²SCAN does."}, "values": {"host_band_gap_eV": 1.34, "stable_charges": [1, 0, -1], "further_charges_may_be_stable": true, "transition_levels": [{"charges": "+1/0", "above_valence_band_eV": 0.07, "below_conduction_band_eV": 1.27}, {"charges": "0/-1", "above_valence_band_eV": 0.38, "below_conduction_band_eV": 0.96}], "capture_of_a_carrier": {"charge_before": 0, "captures": "electron", "zero_phonon_line_eV": 0.96, "relaxation_energy_eV": 0.25, "mean_phonon_energy_meV": 30, "huang_rhys_factor": 8.4, "classical_barrier_to_nonradiative_capture_eV": 0.5, "emission_peak_if_radiative_eV": 0.71, "emission_width_at_300_K_eV": 0.28}}}, "DD-RSH-CAM": {"method": {"name": "DD-RSH-CAM supercell at one k-point, with the atoms relaxed from where r²SCAN+rVV10 left them after a search in PBEsol, and corrected for its size", "program": "Our DFT code, after the semilocal runs in VASP 6.6.1, with our own scripts for the search, the relaxations and the size correction", "known_error": "As it's run here, 20 levels of single acceptors were 0.53 eV from measured ones on average, or 122% of their mean depth, and mostly too deep. We count that as a miss. It gave no value for 4 more, which may be the harder ones. The tests of the method as it's run here weren't blind: the calculation, and our rules for which values count, were refined after results on those cases had been seen, though nothing was fitted to them. Localised holes have come out over 1 eV too deep, which for Li in MgO is over 150% of the measured depth."}, "values": {"host_band_gap_eV": 1.42, "stable_charges": [1, 0, -1], "further_charges_may_be_stable": true, "transition_levels": [{"charges": "+1/0", "above_valence_band_eV": 0.13, "below_conduction_band_eV": 1.29}, {"charges": "0/-1", "above_valence_band_eV": 0.46, "below_conduction_band_eV": 0.97}], "capture_of_a_carrier": {"charge_before": 0, "captures": "electron", "zero_phonon_line_eV": 0.97, "mean_phonon_energy_meV": 30, "huang_rhys_factor": null, "classical_barrier_to_nonradiative_capture_eV": 0.56, "emission_peak_if_radiative_eV": 0.73, "emission_width_at_300_K_eV": 0.28}}}}, "formation_energy_from_the_elements_in_mid_gap": {"about": "The guest comes from its element at 0 K, and any atom that it replaces returns to its own, so no compound limits their chemical potentials. The Fermi level is in the middle of HSE06's gap, and each method has its own lowest charge there. The elements have r²SCAN's structures and magnetic orders in each method, but for weak moments and moves worth under 0.05 eV, and any change that r²SCAN found in a larger supercell is added in each. Unless it's noted otherwise, the r²SCAN and rev-vdW-DF2 values are VASP's, shifted by our DFT code's difference from it on single points in r²SCAN. The HSE06 value comes from the same code and supercells as its levels, with no dispersion forces. The rev-vdW-DF2 value comes from single points in VASP on r²SCAN's structures and spins, at each charge within 0.5 eV of the lowest in r²SCAN. HSE06's and rev-vdW-DF2's formation energies haven't been checked against measurements.", "r²SCAN+rVV10": {"program": "VASP, shifted towards our DFT code", "charge": -1, "energy_eV": 0.12}, "HSE06": {"program": "our DFT code", "charge": -1, "energy_eV": 0.32, "by_charge_with_fermi_level_at_valence_band_top_eV": {"+1": 0.53, "0": 0.61, "−1": 0.99}}, "rev-vdW-DF2": {"program": "VASP, shifted towards our DFT code", "charge": -1, "energy_eV": 0.28}, "agreement": {"on_the_sign": "they agree", "spread_eV": 0.2, "spread_as_percent_of_the_mean_size": 83}}, "explaining_quantities": {"about": "These are for the first supercell, and the charges that came out stable, except those whose energy is only an estimate. Each functional relaxes from the last one's structure, and stops once it's predicted to gain under 8 meV more (16 in r²SCAN, after its first step), so distances may be a few hundredths of an Å off its own minimum, or still the last one's. One k-point can split bonds that should be equal, by as much as 6% for a soft centre in a narrow gap, and so a splitting of that size doesn't show a real distortion. A guest's move off its site may be false too. Orbitals are Kohn–Sham ones at the supercell's one k-point, which misses the band edges, and count from that functional's own valence-band top with no correction for the cell's charge, so they aren't transition levels. The nearest atoms needn't all be bonded.", "host_band_edges_on_r²SCAN+rVV10's_structure_with_the_mean_potentials_aligned": {"r²SCAN+rVV10": {"valence_band_top_eV": 0.0, "conduction_band_bottom_eV": 1.02}, "HSE06": {"valence_band_top_eV": -0.25, "conduction_band_bottom_eV": 1.08}}, "host_static_permittivity_in_r²SCAN_principal_values": [11.1, 11.1, 11.2], "r²SCAN+rVV10": {"moments_and_shares": "within VASP's atomic spheres", "nearest_atoms_of_the_replaced_atom_Å": {"As": [2.49, 2.5], "Sb": [2.63, 2.63]}, "by_charge": {"0": {"is_settled": false, "nearest_atoms_Å": {"As": [2.75, 2.75], "Sb": [3.04, 3.05]}, "guest_off_its_site_Å": 0.54, "largest_move_of_a_host_atom_Å": 0.53, "percent_of_the_trapped_carrier_on_the_guest": 8}, "-1": {"no_atom_moved_in_this_functional": true, "nearest_atoms_Å": {"As": [2.75, 2.76], "Sb": [2.94, 2.94]}, "guest_off_its_site_Å": 0.43, "largest_move_of_a_host_atom_Å": 0.48, "the_cell's_moment_μB": 0, "highest_filled_orbital": {"eV": 0.08, "percent_on_the_guest": 8}, "lowest_empty_orbital": {"eV": 1.54, "percent_on_the_guest": 3}}}}, "HSE06": {"moments_and_shares": "Hirshfeld's and Voronoi's, in our DFT code", "nearest_atoms_of_the_replaced_atom_Å": {"As": [2.5, 2.5], "Sb": [2.62, 2.62]}, "by_charge": {"+1": {"nearest_atoms_Å": {"As": [2.78, 2.79], "Sb": [3.01, 3.13]}, "guest_off_its_site_Å": 0.5, "largest_move_of_a_host_atom_Å": 0.99, "the_cell's_moment_μB": 0, "highest_filled_orbital": {"eV": -0.31, "percent_on_the_guest": 1}, "lowest_empty_orbital": {"eV": 0.91, "percent_on_the_guest": 6}}, "0": {"nearest_atoms_Å": {"As": [2.75, 2.75], "Sb": [3.03, 3.04]}, "guest_off_its_site_Å": 0.5, "largest_move_of_a_host_atom_Å": 0.43, "the_cell's_moment_μB": 1, "moment_on_the_guest_μB": 0.08, "highest_filled_orbital": {"eV": -0.23, "percent_on_the_guest": 5}, "lowest_empty_orbital": {"eV": 0.57, "percent_on_the_guest": 8}}, "-1": {"nearest_atoms_Å": {"As": [2.76, 2.77], "Sb": [2.97, 2.97]}, "guest_off_its_site_Å": 0.41, "largest_move_of_a_host_atom_Å": 0.48, "the_cell's_moment_μB": 0, "highest_filled_orbital": {"eV": 0.07, "percent_on_the_guest": 8}, "lowest_empty_orbital": {"eV": 1.89, "percent_on_the_guest": 2}}}}, "DD-RSH-CAM": {"moments_and_shares": "Hirshfeld's and Voronoi's, in our DFT code", "nearest_atoms_of_the_replaced_atom_Å": {"As": [2.5, 2.5], "Sb": [2.62, 2.62]}, "by_charge": {"+1": {"nearest_atoms_Å": {"As": [2.79, 2.8], "Sb": [3.01, 3.12]}, "guest_off_its_site_Å": 0.51, "largest_move_of_a_host_atom_Å": 0.99, "the_cell's_moment_μB": 0, "highest_filled_orbital": {"eV": -0.31, "percent_on_the_guest": 1}, "lowest_empty_orbital": {"eV": 0.99, "percent_on_the_guest": 5}}, "0": {"nearest_atoms_Å": {"As": [2.75, 2.76], "Sb": [3.03, 3.04]}, "guest_off_its_site_Å": 0.5, "largest_move_of_a_host_atom_Å": 0.44, "the_cell's_moment_μB": 1, "moment_on_the_guest_μB": 0.07, "highest_filled_orbital": {"eV": -0.22, "percent_on_the_guest": 5}, "lowest_empty_orbital": {"eV": 0.68, "percent_on_the_guest": 8}}, "-1": {"nearest_atoms_Å": {"As": [2.77, 2.77], "Sb": [2.97, 2.97]}, "guest_off_its_site_Å": 0.42, "largest_move_of_a_host_atom_Å": 0.49, "the_cell's_moment_μB": 0, "highest_filled_orbital": {"eV": 0.08, "percent_on_the_guest": 7}, "lowest_empty_orbital": {"eV": 1.95, "percent_on_the_guest": 2}}}}}, "structure": {"host": {"relaxed_in": "r²SCAN+rVV10", "relaxed_by": "our DFT code", "cell": {"a": 4.179, "c": 5.918}, "sites": [["Al", "2g", 0, 0.5, 0.2691], ["Sb", "1a", 0, 0, 0], ["As", "1c", 0.5, 0.5, 0.5]], "starting_structure": "an ordered model of a disordered alloy, made by putting other elements into a structure from the Materials Project or the Crystallography Open Database and relaxing it with the learned potential PET-OMat"}, "defect_in_r²SCAN+rVV10": {"supercell_vectors_Å": [[-4.179, -8.358, -5.918], [4.179, -8.358, 5.918], [-8.358, 4.179, 5.918]], "the_16_nearest_atoms_from_the_guest_by_charge_Å": {"0, not settled": [["As", -2.56, -0.07, 0.98], ["As", 2.53, -0.05, 1.09], ["Sb", -0.02, 2.02, -2.27], ["Sb", -0.03, -2.1, -2.22], ["Al", 2.17, 2.04, 2.29], ["Al", -2.26, 2.01, 2.22], ["Al", 2.18, -2.15, 2.27], ["Al", -2.23, -2.16, 2.22], ["Al", -0.04, 4.01, -0.48], ["Al", 0.03, -4.12, -0.48], ["Sb", -0.05, 2.0, 3.71], ["Sb", -0.04, -2.13, 3.71], ["Al", 4.32, -0.03, -0.49], ["Al", -4.39, -0.08, -0.57], ["As", 2.04, 4.06, 0.86], ["As", -2.17, 4.08, 0.8]], "-1": [["As", 2.49, 0.0, 1.18], ["As", -2.52, -0.03, 1.11], ["Sb", -0.03, -2.07, -2.09], ["Sb", -0.02, 2.05, -2.1], ["Al", -2.23, 2.08, 2.33], ["Al", -2.2, -2.12, 2.33], ["Al", 2.18, 2.09, 2.38], ["Al", 2.2, -2.1, 2.38], ["Al", -0.03, 4.07, -0.45], ["Al", 0.06, -4.09, -0.44], ["Al", 4.32, 0.02, -0.37], ["Sb", -0.03, 2.06, 3.83], ["Sb", -0.01, -2.08, 3.84], ["Al", -4.35, -0.04, -0.45], ["Al", 2.07, 2.08, -3.64], ["As", 2.03, 4.11, 0.95]]}}}, "notes": {"on all the methods": ["Charges from +1 to −1 were calculated, in a supercell of 48 atoms whose images lie 11.1 Å apart. There, at one mean-value k-point, away from Γ, VASP relaxed 36 defect structures with PBEsol, and then, with r²SCAN+rVV10, the best at each charge that the defect held. A relaxation stops, often at its first step in the second functional, once it is predicted to gain under 4 meV more in the first or 8 meV in the second (16 after its first step), and that gain is counted. One that runs out of steps may have up to 50 meV left. The size correction (after Kumagai and Oba) uses a static permittivity of 11.1 to 11.2 by axis. Of the structures in PBEsol, 20 began from random distortions, at charges of +1, 0 and −1, and one of these came to no usable end. Where PBEsol left other forms near the best there, the lowest few were relaxed in r²SCAN+rVV10 too. Last, one in PBEsol began from the best structure of a nearby charge. That stage found no clearly lower state that is counted.", "Only the nearest neighbours are listed, so longer bonds may be left out.", "Every value leaves out spin–orbit coupling, which in r²SCAN+rVV10 narrows the host's gap by 0.17 eV (17%).", "The host was relaxed with its symmetry kept. On a coarser k-mesh that both codes took, VASP's gap with the supercell's PAW files differs from our DFT code's in HSE06 by +0.025 eV (+1.9%), and in DD-RSH-CAM by +0.101 eV (+7.2%). The conduction-band bottom is set by our DFT code's gap, so depths below it from VASP's cells would change by as much against VASP's own.", "DD-RSH-CAM's share of exact exchange comes from the electronic permittivity in r²SCAN, and wasn't made self-consistent. Fitted to the screening in the random-phase approximation on r²SCAN's bands, its inverse range is 1.17 Å⁻¹.", "The search can still miss a lower structure. In 91 settled defects of a random sample, twelve further random starting structures at each charge that they held lowered the least energy at some Fermi level by over 0.1 eV in 11, in r²SCAN's first supercell. The median of those falls was 0.4 eV (17% of the gap), and the largest 1.9 eV. Counting unstable charges too, 27 of 424 states fell by over 0.1 eV. This record's values include no such further random structures.", "These energies are the first supercell's alone, at one k-point. ", "To scale any error here, 0.1 eV is 7.5% of this crystal's gap in HSE06. The tests and other runs of ours that the methods' notes cite mostly used earlier builds of the programs."], "on r²SCAN+rVV10": ["Aligned by the mean electrostatic potential, HSE06's valence-band top lies 0.25 eV below r²SCAN+rVV10's, and its conduction-band bottom 0.06 eV above r²SCAN+rVV10's, whose gap is 1.02 eV with the supercell's settings. Unless it is said below, a deep level stays put while those edges move, so its depth changes by that edge's shift.", "With r²SCAN+rVV10, VASP also ran the states that are stable or nearly so in a larger supercell, of 96 atoms whose images lie 14.5 Å apart, but at a charge of 0, a carrier that was held in the first cell didn't stay localised there by our test, which can be too strict. So they all keep the first cell's energies, of which that state's is less sure than usual. In the larger cell the trapped hole spread out. So it isn't settled that the hole traps itself, and its trapped structure may come from the first cell's small size.", "It isn't known whether the defect can turn positive.", "At a charge of −1, it has 2 As at 2.75 Å and 2 Sb at 2.94 Å, where Al had 2 As at 2.50 Å and 2 Sb at 2.63 Å, and lies 0.4 Å off the site. At a charge of 0 the defect has the localised hole. 30% of its orbital is on one Sb, with 42% in all on three more Sb and 8% on one Ca, up to 7.0 Å away. The first Sb's 3 bonds to Al, of 2.60 Å, lengthen by between 0.02 and 0.06 Å, and its bond to Ca, of 2.94 Å, lengthens by 0.10 Å.", "These energies put the crystal 37 meV per atom above its competing phases of other formulas, so it is taken as level with them, which narrows the chemical potentials' range or fixes them.", "The following capture's numbers are only for information, and aren't settled, since the energy of one of its two charges isn't. At a charge of 0 the defect can capture an electron from the conduction-band bottom, which frees 0.83 eV. The atoms then move, by 1.8 amu^½ Å in mass-weighted distance, and give 0.18 eV to phonons, so the emission peaks at 0.65 eV. Of that relaxation, 0.03 eV is the correction for the cell's size, mostly for the ions' polarisation beyond it. The motion and its forces are only those within the cell. By the forces that set off that motion, the phonons' mean energy is 32 meV, and so the Huang–Rhys factor is 5.7. That makes the band 0.18 eV wide at half its height in the cold, and 0.24 eV at 300 K. The two states' parabolas cross 0.58 eV up, which is the classical barrier to capture without light. Any error in HSE06's gap passes into these energies.", "These further numbers aren't settled. A state at a charge of +1 isn't counted, since this method can't put a further, loosely held hole on the same footing as the trapped first one. If it is counted, then by r²SCAN+rVV10's own states, at +1, 0 and −1, without the trapped one, (+1/−1) lies 0.28 eV above the valence-band top.", "At a charge of 0 the hole was trapped only in the first supercell, so it may be shallow, and that charge's energy and levels aren't settled.", "These numbers aren't settled, and are only for information. With the Fermi level at the valence-band top, the formation energy came out at 2.06 eV at a charge of 0. A localised carrier's energy is from an orbital of the distorted cell without it, and moves with its band edge from r²SCAN to HSE06. Counted from the valence-band top, the runs put the level (0/−1) at 0.50 eV.", "The chemical potentials rest on energies at 0 K in r²SCAN+rVV10, by our DFT code, of the elements, the host and any competing phases, each relaxed within its symmetry and searched for lower magnetic states in small cells. Those phases were picked from lists of known and predicted crystals by earlier calculations and learned potentials' estimates, so one may have been missed. Unmeasured cells that seem to be only the host with a little of the guest weren't counted."], "on HSE06": ["Our DFT code then relaxed the perfect cell and four of the defect's structures in HSE06, on the same lattice but without dispersion forces. The perfect cell's atoms moved by up to 0.01 Å, which gained 0.01 eV, and the defect's structures were given the same moves beforehand. The valence-band top and the gap of 1.34 eV are HSE06's by our DFT code for the crystal's own cell, whose atoms were relaxed likewise, but on a k-mesh and with its symmetry kept. That widened the gap by 0.01 eV.", "At each structure's end our DFT code searched for a lower electronic state, with the net spin free. The atoms were held in that search, so it can miss a state that is lower only once they have moved. For the states that count it found none more than 0.03 eV lower.", "With r²SCAN+rVV10, VASP also ran the states that are stable or nearly so in a larger supercell, of 96 atoms whose images lie 14.5 Å apart, but at a charge of 0, a carrier that was held in the first cell didn't stay localised there by our test, which can be too strict. So they all keep the first cell's energies, of which that state's is less sure than usual.", "As the Fermi level rises through the gap, the defect's charge goes from +1 to 0, then −1. (+1/0) lies 0.07 eV above the valence-band top and 1.27 eV below the conduction-band bottom. (0/−1) lies 0.38 eV above the valence-band top and 0.96 eV below the conduction-band bottom.", "Counting from the valence-band top, the study from r²SCAN+rVV10's energies, in HSE06's gap of 1.33 eV on r²SCAN's structure, has (0/−1) at 0.50 eV. That study's energy at a charge of 0 isn't plain r²SCAN's, whose self-interaction tends to spread a carrier. The trapped hole's energy is taken from its orbital, as calculated in the same structure without that carrier. Not all of that study's levels are settled.", "At a charge of −1, it has 2 As at 2.77 Å and 2 Sb at 2.97 Å, where Al had 2 As at 2.50 Å and 2 Sb at 2.62 Å, and lies 0.4 Å off the site. At a charge of 0, with one unpaired electron and 40% of the atoms' spin on one Sb, it has 2 As at 2.75 Å and 2 Sb at 3.03 Å, where Al had 2 As at 2.50 Å and 2 Sb at 2.62 Å, and lies 0.5 Å off the site. At a charge of +1, it has 2 As at 2.79 Å and 2 Sb at 3.01 to 3.13 Å, where Al had 2 As at 2.50 Å and 2 Sb at 2.62 Å, and lies 0.5 Å off the site, and one Sb atom has moved 1.0 Å away from the defect's site, and two Sb have formed a bond of 3.01 Å.", "The defect's own relaxation in HSE06 gained 0.02 eV at +1, 0.01 eV at 0 and 0.01 eV at −1. With self-interaction taken out, the study in r²SCAN traps a hole 0.50 eV from the valence-band top, at a charge of 0. Methods can differ by half an eV or more on such a carrier, even on one structure.", "At a charge of 0 the defect can capture an electron from the conduction-band bottom, which frees 0.96 eV. The atoms then move, by 4.5 amu^½ Å in mass-weighted distance, and give 0.25 eV to phonons, so the emission peaks at 0.71 eV. Of that relaxation, 0.03 eV is the correction for the cell's size, mostly for the ions' polarisation beyond it. The motion and its forces are only those within the cell. By the forces that set off that motion, the phonons' mean energy is 30 meV, and so the Huang–Rhys factor is 8.4. That makes the band 0.20 eV wide at half its height in the cold, and 0.28 eV at 300 K. The two states' parabolas cross 0.50 eV up, which is the classical barrier to capture without light. Any error in HSE06's gap passes into these energies. Stiff modes rule the phonons' mean energy, so the Huang–Rhys factor is a lower bound. This hybrid's light, as it's calculated here, wasn't checked against measurement. In r²SCAN+rVV10 a carrier at a charge of 0 didn't stay localised in the larger supercell. The hybrid wasn't run there, so the first cell's small size may be what holds its own, and this capture's numbers are less sure. This capture's relaxation rests on one k-point in the first supercell, and has no usable check on more. ", "No starting structure put a second hole into the first one's distortion, so a state with two may lie lower than any here, which would deepen its level or add one.", "The level (+1/0) lies so near the valence-band top that the charge +1 may not be stable.", "The search can miss holes that are trapped on separate anions, and the hybrid was given a further start for them only where its notes say so, on one choice of atoms. So a state with several holes may lie lower than any here, by some tenths of an eV or more, which would move or add levels on the valence band's side.", "This Ca has no valence electron left to give once the defect's charge is −1, so at +1 the further holes are on the host's atoms."], "on DD-RSH-CAM": ["Our DFT code then relaxed the perfect cell and four of the defect's structures in DD-RSH-CAM, on the same lattice but without dispersion forces. The perfect cell's atoms moved by up to 0.01 Å, which gained 0.00 eV, and the defect's structures were given the same moves beforehand. The valence-band top and the gap of 1.42 eV are DD-RSH-CAM's by our DFT code for the crystal's own cell, whose atoms were relaxed likewise, but on a k-mesh and with its symmetry kept. That widened the gap by 0.01 eV. DD-RSH-CAM's share of exact exchange falls from 100% at short range to 11% at long range, which is the inverse of the crystal's electronic permittivity, and is half way between at 0.4 Å.", "At each structure's end our DFT code searched for a lower electronic state, with the net spin free. The atoms were held in that search, so it can miss a state that is lower only once they have moved. For the states that count it found none more than 0.03 eV lower.", "With r²SCAN+rVV10, VASP also ran the states that are stable or nearly so in a larger supercell, of 96 atoms whose images lie 14.5 Å apart, but at a charge of 0, a carrier that was held in the first cell didn't stay localised there by our test, which can be too strict. So they all keep the first cell's energies, of which that state's is less sure than usual.", "As the Fermi level rises through the gap, the defect's charge goes from +1 to 0, then −1. (+1/0) lies 0.13 eV above the valence-band top and 1.29 eV below the conduction-band bottom. (0/−1) lies 0.46 eV above the valence-band top and 0.97 eV below the conduction-band bottom.", "Counting from the valence-band top, the study from r²SCAN+rVV10's energies, in HSE06's gap of 1.3 eV, has (0/−1) at 0.50 eV. That puts (0/−1) 0.83 eV below HSE06's conduction-band bottom. That study's energy at a charge of 0 isn't plain r²SCAN's, whose self-interaction tends to spread a carrier. The trapped hole's energy is taken from its orbital, as calculated in the same structure without that carrier. Not all of that study's levels are settled.", "At a charge of −1, it has 2 As at 2.77 Å and 2 Sb at 2.97 Å, where Al had 2 As at 2.50 Å and 2 Sb at 2.62 Å, and lies 0.4 Å off the site. At a charge of 0, with one unpaired electron and 39% of the atoms' spin on one Sb, it has 2 As at 2.76 Å and 2 Sb at 3.03 Å, where Al had 2 As at 2.50 Å and 2 Sb at 2.62 Å, and lies 0.5 Å off the site. At a charge of +1, it has 2 As at 2.79 Å and 2 Sb at 3.01 to 3.12 Å, where Al had 2 As at 2.50 Å and 2 Sb at 2.62 Å, and lies 0.5 Å off the site, and one Sb atom has moved 1.0 Å away from the defect's site, and two Sb have formed a bond of 3.02 Å.", "The defect's own relaxation in DD-RSH-CAM gained 0.01 eV at +1, 0.01 eV at 0 and 0.01 eV at −1. With self-interaction taken out, the study in r²SCAN traps a hole 0.50 eV from the valence-band top, at a charge of 0. Methods can differ by half an eV or more on such a carrier, even on one structure.", "At a charge of 0 the defect can capture an electron from the conduction-band bottom, which frees 0.97 eV. The atoms then move, by 4.6 amu^½ Å in mass-weighted distance, and give 0.24 eV to phonons, so the emission peaks at 0.73 eV. Of that relaxation, 0.03 eV is the correction for the cell's size, mostly for the ions' polarisation beyond it. The motion and its forces are only those within the cell. By the forces that set off that motion, the phonons' mean energy is 30 meV. That makes the band 0.20 eV wide at half its height in the cold, and 0.28 eV at 300 K. The two states' parabolas cross 0.56 eV up, which is the classical barrier to capture without light. Any error in DD-RSH-CAM's gap passes into these energies. Stiff modes rule the phonons' mean energy, and far softer ones the atoms' motion, so that Huang–Rhys factor can't be trusted. This hybrid's light, as it's calculated here, wasn't checked against measurement. In r²SCAN+rVV10 a carrier at a charge of 0 didn't stay localised in the larger supercell. The hybrid wasn't run there, so the first cell's small size may be what holds its own, and this capture's numbers are less sure. This capture's relaxation rests on one k-point in the first supercell, and has no usable check on more. ", "No starting structure put a second hole into the first one's distortion, so a state with two may lie lower than any here, which would deepen its level or add one.", "The search can miss holes that are trapped on separate anions, and the hybrid was given a further start for them only where its notes say so, on one choice of atoms. So a state with several holes may lie lower than any here, by some tenths of an eV or more, which would move or add levels on the valence band's side.", "This Ca has no valence electron left to give once the defect's charge is −1, so at +1 the further holes are on the host's atoms."]}, "run_times": ["HSE06 single point, with a search for lower states, in our DFT code, 2 runs (48 atoms): 48 to 80 s each on 8 vCPUs (AMD EPYC).", "HSE06 relaxation, with a search for lower states, in our DFT code, 5 runs (48 atoms): 55 to 281 s each on 8 vCPUs (AMD EPYC).", "HSE06 band edges of the host in our DFT code (4 atoms): 5 s on 16 vCPUs (AMD EPYC).", "HSE06 relaxation of the host's own cell in our DFT code (4 atoms): 9 s on 8 vCPUs (AMD EPYC).", "HSE06 band edges of the host in our DFT code (4 atoms): 7 s on 8 vCPUs (AMD EPYC).", "DD-RSH-CAM single point, with a search for lower states, in our DFT code, 2 runs (48 atoms): 59 to 116 s each on 8 vCPUs (AMD EPYC).", "DD-RSH-CAM relaxation, with a search for lower states, in our DFT code, 5 runs (48 atoms): 111 to 239 s each on 8 vCPUs (AMD EPYC).", "DD-RSH-CAM band edges of the host in our DFT code (4 atoms): 6 s on 16 vCPUs (AMD EPYC).", "DD-RSH-CAM relaxation of the host's own cell in our DFT code (4 atoms): 16 s on 8 vCPUs (Intel Xeon).", "DD-RSH-CAM band edges of the host in our DFT code (4 atoms): 11 s on 8 vCPUs (AMD EPYC).", "HSE06 single point of a reference in our DFT code, 2 runs (1 atoms): 11 to 12 s each on 8 vCPUs (AMD EPYC).", "r²SCAN+rVV10 single point, with a search for lower states, in our DFT code, 3 runs (48 atoms): 30 to 48 s each on 8 vCPUs (AMD EPYC).", "r²SCAN+rVV10 single point of a reference in our DFT code, 2 runs (1 atoms): 3 to 4 s each on 8 vCPUs (AMD EPYC)."]}